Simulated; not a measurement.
{"formula": "K4PtAs2", "space_group": "R-3m", "property": "lattice thermal conductivity", "of": {"temperature_K": 600}, "method": {"name": "the phonons' Boltzmann equation with three-phonon, four-phonon and isotope scattering but none by spins, and wave-like tunnelling between branches, on forces from r²SCAN+rVV10", "program": "The DFT code, phono3py 4.13 and FourPhonon 1.3, with our own scripts for the force constants", "known_error": "In our tests near 300 K, some in PBEsol, crystals that were too anharmonic for this method or had imaginary modes came out at 0.3 to 4 times the measured value."}, "notes": ["The crystal is taken as perfectly ordered, and any mixing of its elements on one kind of site, as in a solid solution, would usually lower the conductivity, and greatly if their masses differ widely.", "An element's sites are numbered in the order in which the structure lists them.", "Wavevectors q are in the reciprocal axes of the conventional cell.", "The values leave out spin–orbit coupling.", "The remaining notes are on the crystal's structure and ground state.", "The ground state's two gaps alone don't show whether spin–orbit coupling has inverted the bands.", "Without a U, the gap in r²SCAN+rVV10 of a compound with moments on an open d shell can be several times too narrow.", "With spin–orbit coupling a gap in r²SCAN+rVV10 is usually too narrow, unless the bands are inverted, so it needn't be nearer the real one than the gap without.", "The magnetic orders were compared without spin–orbit coupling, which is strong on Pt, and can change which is lowest.", "r²SCAN+rVV10 can choose the wrong magnetic order, or give one to a crystal that really has none."], "caution": "Some of these results are doubtful; see the notes after them.", "values": {"conductivity_W_per_m_K": null}, "structure": {"cell": {"a": 5.59, "c": 27.11}, "sites": [["K", "6c", 0, 0, 0.2101], ["K", "6c", 0, 0, 0.371], ["Pt", "3a", 0, 0, 0], ["As", "6c", 0, 0, 0.0863]], "relaxed_in": "r²SCAN+rVV10", "starting_structure": "a calculated one from the Alexandria database"}, "ground_state": {"method": "r²SCAN+rVV10", "program": "dft", "energy_above_hull_meV_per_atom": 24, "magnetic_order": "antiferromagnetic"}, "notes_on_the_results": {"notes": ["The conductivity isn't settled, since in displacements as large as thermal motion's at 600 K the cubic forces are 39.7% of the harmonic ones, and we trust force constants of the lattice at rest only up to 30%. The fitted force constants give no imaginary phonon.", "Its phonons' widths are on average 11.0% of their frequencies, where we trust this perturbation theory only up to 8%. Without four-phonon scattering, whose calculated rates are unsure once they are so high, the mean width would be 7.1%. The solution itself came to 0.48 W/(m K), as a mean over directions. That and the figures below may be far off, and count as no values. In our tests, crystals that were too anharmonic mostly came out at 0.4 to 0.9 times their measured conductivities, but CuI at 4 times. The force constants were fitted to the forces in 56 randomly displaced supercells, without the long-range forces of Born charges, which couldn't be calculated.", "By direction, the solution came to 0.49 W/(m K) in the plane of a and b, and 0.46 along c.", "The forces are those of the antiferromagnetic state that was calculated, at 0 K. Its spins then have less symmetry than the crystal, so the fit averages the force constants over their domains, and misses the harmonic forces by 1.3%. Heat that the spins carry is left out, and so is their scattering of phonons. That scattering would lower the lattice's part, above all where the spins are disordered. In our test at 300 K, MnF₂, MnO and MnTe, and NiO and Fe₂O₃ with a U, came out at 0.7 to 1.4 times their measured conductivities, but Cr₂O₃ at 3.4 times.", "The heat capacity is 1.18 MJ/(m³ K). In displacements as large as classical thermal motion's, the cubic forces are 40% of the harmonic ones. The strongest bonds set that figure, which says little of a loosely held atom. Over all the modes, most of which carry little heat, the phonons' widths are on average 11.0% of their frequencies, and would be 7.1% without four-phonon scattering. Four-phonon collisions make 23% of the scattering of those that carry the heat.", "Half of the heat is carried by phonons below 27 cm⁻¹, and nine tenths below 67, in a spectrum that reaches 277 and whose widest gap runs from 145 to 238. Half is carried by free paths of over 7.3 nm, in modes that hold 1.1% of the heat capacity. Half is carried by phonons that are faster than 1.6 km/s, and half by those that live longer than 4.0 ps. These medians follow whichever modes still carry the heat, so more scattering can raise them.", "By frequency, in steps of 10 cm⁻¹ from zero, the shares of the heat are 8, 30, 19, 15, 11, 5, 3, 2, 1 and 2%, with 5% above 100. By branch, counted from the lowest at each wavevector, the first 6 carry 25, 27, 29, 5, 3 and 1%, and the other 15 together 10%.", "These are the 8 modes with the largest shares of the heat on this mesh of 1,521 wavevectors, each with its number of equivalent wavevectors, its frequency, speed and lifetime, and their joint share: branch 3 at q = (1/13, 0, 0), ×6, 17 cm⁻¹, 3.1 km/s, 17 ps, 6.0%; branch 2 at q = (1/13, 0, 0), ×6, 9 cm⁻¹, 1.7 km/s, 29 ps, 3.0%; branch 3 at q = (0, 1/13, 1/3), ×6, 18 cm⁻¹, 2.7 km/s, 11 ps, 2.4%; branch 3 at q = (0, 0, 1/3), ×2, 14 cm⁻¹, 3.3 km/s, 24 ps, 2.4%; branch 3 at q = (1/13, 0, 1/3), ×6, 19 cm⁻¹, 2.8 km/s, 9.9 ps, 2.2%; branch 1 at q = (1/13, 0, 0), ×6, 7 cm⁻¹, 1.2 km/s, 36 ps, 2.0%; branch 3 at q = (1/13, 1/13, 1/3), ×12, 29 cm⁻¹, 2.8 km/s, 5.1 ps, 1.9%; branch 2 at q = (1/13, 0, 1/3), ×6, 13 cm⁻¹, 2.0 km/s, 13 ps, 1.6%. The modes nearest Γ also stand for the longer waves that the mesh misses, so their shares, and those of the lowest frequencies, depend on the mesh. The four-phonon rates are sampled at random, so the lifetime and share of a mode that is scattered mostly that way can be far off.", "It would be 25% higher without four-phonon scattering, the same with one isotope of each element, and 1% lower by relaxation times, which treat every collision as resisting the flow. Tunnelling between modes gives 25% of it, or 0.12 W/(m K), which is left out of the shares of the heat above. Our own correction for the longest sound waves, which phono3py's mesh samples poorly, gives 8% of the conductivity. In grains of 100 nm, whose walls scatter every phonon, it is 0.43 W/(m K), or 90% as much. That includes 0.12 W/(m K) of tunnelling, which was calculated again with the walls' scattering added to the modes' widths. Of the heat in those grains, tunnelling aside, half is carried below 29 cm⁻¹ and nine tenths below 72, and the lowest three branches carry 78%. With tunnelling, the conductivity within such a grain is 0.44 W/(m K) along a, 0.44 along b and 0.42 along c. Tunnelling isn't calculated again for the mean values without four-phonon scattering and with one isotope of each element, but is held at 0.12 W/(m K).", "By the fitted force constants, the lowest optical mode at Γ is 46 cm⁻¹, moving the atoms mostly perpendicular to c, with 69% of its kinetic energy on As and 31% on K (23% on K1); and the lowest mode of the waves that double the cell, at q = (0, 0, 3/2), is 22 cm⁻¹, moving the atoms mostly perpendicular to c, with 56% of its kinetic energy on Pt, 23% on K (17% on K2) and 21% on As. Under 40 cm⁻¹ the fit can be off by tens of cm⁻¹, and can hide a weak instability. A mode can be low because its atoms are heavy, so these shares needn't show which atom is held most loosely.", "At 600 K its phonons are strongly damped. Heat then also shifts their frequencies, which is left out, and can change the value by a third or more.", "A separate calculation of its harmonic spectrum, by frozen waves, found no imaginary mode at its own wavevectors.", "The remaining notes are on the crystal's structure and ground state.", "A non-collinear magnetic order, of which none was calculated, is likely to be lower."]}, "run_times": {"this_property": ["Drawing of randomly displaced supercells: 1 s on 4 vCPUs (AMD EPYC).", "r²SCAN+rVV10 single point, 60 runs (spin-polarised): from 58 s (42 atoms, 20 k-points) to 5.5 min (70 atoms, 18 k-points) on 16 vCPUs, summing to 2.4 h.", "PBEsol+U single point, 6 runs (14 atoms, spin-polarised): from 9 s (12 k-points, light settings) to 52 s (16 k-points) on 4 vCPUs (Intel Xeon), summing to 2.0 min.", "PBEsol+U single point (14 atoms, 200 k-points, spin-polarised): 25 s on 16 vCPUs (Intel Xeon).", "PBEsol+U search for the lowest filling of the orbitals, 2 runs (14 atoms, 9 k-points, spin-polarised, light settings): 11 to 22 s each on 4 vCPUs (Intel Xeon).", "PBEsol+U relaxation (14 atoms, 80 k-points, spin-polarised, 5 steps): 25 s on 16 vCPUs (Intel Xeon).", "PBEsol+U single point with band energies, 2 runs (14 atoms, 200 k-points, spin-polarised): 51 s (bands at 39 k-points) and 52 s (bands at 163 k-points) on 16 vCPUs (Intel Xeon).", "phono3py and FourPhonon, phonon Boltzmann transport with three-phonon scattering and randomly sampled four-phonon processes, after a fit of force constants to given forces (7 atoms, 1,521 three-phonon q-points): 5.1 min on 16 vCPUs (Intel Xeon).", "Together these used 41 vCPU-hours."]}}